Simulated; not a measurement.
{"material": "NbRh3", "structure_type": "space group P6_3/mmc", "space_group": "P6_3/mmc (194)", "method": "Plane-wave PAW DFT, on a perfect, fully ordered crystal. r²SCAN, PBEsol and RPBE each relaxed it at 0 K within its space group, and searched its primitive cell for a lower electronic or magnetic state. Each keeps its own lattice. The main method is r²SCAN, whose lattice and moments any further method takes, with no such search. Spin–orbit coupling is left out unless it's named. The linearised Boltzmann equation was solved with harmonic phonons and their couplings from density-functional perturbation theory. It leaves out thermal expansion, anharmonicity, defects, and scattering by other electrons or by spins. A mean resistivity is that of the mean conductivity. A mean free path is the Fermi surface's ρλ over the resistivity, unless it's weighted by the current.", "lab_check": "This method missed its lab check. At room temperature the main method differed from the measured phonon-limited resistivities of 10 compounds by a factor of 1.6 on average (7 too low). Studies of one compound can differ by 70%. It differed from 16 less certain values, most of which include defects' resistance, by a factor of 1.9 on average (15 too low).", "conventional_cell_by_method": {"r²SCAN": {"a_A": 5.5035, "c_A": 4.4094}, "PBEsol": {"a_A": 5.4713, "c_A": 4.3879}, "RPBE": {"a_A": 5.5714, "c_A": 4.4607}}, "primitive_cell_in_r²SCAN": {"vectors_A": [[5.5035, 0.0, 0.0], [-2.7517, 4.7662, 0.0], [0.0, 0.0, 4.4094]], "fractional_sites": [["Nb", 0.3333, 0.6667, 0.25], ["Nb", 0.6667, 0.3333, 0.75], ["Rh", 0.8358, 0.6715, 0.25], ["Rh", 0.3285, 0.1642, 0.25], ["Rh", 0.8358, 0.1642, 0.25], ["Rh", 0.1642, 0.3285, 0.75], ["Rh", 0.6715, 0.8358, 0.75], ["Rh", 0.1642, 0.8358, 0.75]]}, "by_method": {"r²SCAN": {"resistivity_uohm_cm": {"295 K": {"along a": 11.0, "along c": 10.1, "mean": 10.7}, "373 K": {"along a": 14.4, "along c": 13.2, "mean": 13.9}, "673 K": {"along a": 27.2, "along c": 24.9, "mean": 26.4}}, "at_295_K": {"mean_free_path_nm": {"along a": 8.96, "along c": 7.97}, "current_weighted_mean_free_path_nm": {"along a": 11.1, "along c": 9.93}}, "on_the_0_K_Fermi_surface": {"electron_phonon_coupling": 0.292, "transport_coupling": {"along a": 0.282, "along c": 0.297}, "log_mean_phonon_meV": 21.2, "squared_plasma_energy_eV2": {"along a": 27.8, "along c": 31.9}}}, "PBEsol": {"resistivity_uohm_cm": {"295 K": {"along a": 10.2, "along c": 9.18, "mean": 9.85}, "373 K": {"along a": 13.3, "along c": 12.0, "mean": 12.8}, "673 K": {"along a": 25.3, "along c": 22.6, "mean": 24.3}}, "at_295_K": {"mean_free_path_nm": {"along a": 9.67, "along c": 8.7}, "current_weighted_mean_free_path_nm": {"along a": 11.9, "along c": 10.8}}, "on_the_0_K_Fermi_surface": {"electron_phonon_coupling": 0.267, "transport_coupling": {"along a": 0.257, "along c": 0.268}, "log_mean_phonon_meV": 21.8, "squared_plasma_energy_eV2": {"along a": 27.4, "along c": 31.7}}}, "RPBE": {"resistivity_uohm_cm": {"295 K": {"along a": 12.4, "along c": 11.3, "mean": 12.0}, "373 K": {"along a": 16.1, "along c": 14.6, "mean": 15.6}, "673 K": {"along a": 30.7, "along c": 27.9, "mean": 29.7}}, "at_295_K": {"mean_free_path_nm": {"along a": 8.1, "along c": 7.34}, "current_weighted_mean_free_path_nm": {"along a": 10.0, "along c": 9.14}}, "on_the_0_K_Fermi_surface": {"electron_phonon_coupling": 0.288, "transport_coupling": {"along a": 0.28, "along c": 0.289}, "log_mean_phonon_meV": 20.0, "squared_plasma_energy_eV2": {"along a": 25.0, "along c": 28.3}}}, "r²SCAN with spin–orbit coupling": {"resistivity_uohm_cm": {"295 K": {"along a": 11.5, "along c": 10.8, "mean": 11.3}, "373 K": {"along a": 15.0, "along c": 14.0, "mean": 14.6}, "673 K": {"along a": 28.2, "along c": 26.5, "mean": 27.6}}, "at_295_K": {"mean_free_path_nm": {"along a": 8.65, "along c": 7.72}, "current_weighted_mean_free_path_nm": {"along a": 10.6, "along c": 9.6}}, "on_the_0_K_Fermi_surface": {"electron_phonon_coupling": 0.293, "transport_coupling": {"along a": 0.285, "along c": 0.3}, "log_mean_phonon_meV": 21.2, "squared_plasma_energy_eV2": {"along a": 27.2, "along c": 30.1}}}}, "mean_resistivity_at_295_K": {"range_across_methods_as_percent_of_their_mean": 20.0, "over_copper's_in_the_same_functional": {"r²SCAN": 6.47, "PBEsol": 6.07, "RPBE": 6.43, "r²SCAN with spin–orbit coupling": 6.79}}, "convergence_in_r²SCAN_at_295_K": {"meshes": {"electrons": [12, 12, 12], "phonons": [3, 3, 3], "scattering": [12, 12, 12]}, "compared_with": "only a scattering mesh of half the divisions", "largest_change_of_the_resistivity_along_an_axis_percent": 0.8}, "run_times": ["r²SCAN relaxation of the crystal, with a search for lower electronic states, in the DFT code (8 atoms): 48 s on 32 vCPUs (AMD EPYC).", "PBEsol relaxation of the crystal, with a search for lower electronic states, in the DFT code (8 atoms): 43 s on 32 vCPUs (Intel Xeon).", "RPBE relaxation of the crystal, with a search for lower electronic states, in the DFT code (8 atoms): 53 s on 32 vCPUs (AMD EPYC).", "r²SCAN phonons and phonon-limited resistivity, in the DFT code, 2 runs (8 atoms): 1,176 to 1,551 s each on 32 vCPUs (AMD EPYC, Intel Xeon).", "PBEsol phonons and phonon-limited resistivity, in the DFT code, 2 runs (8 atoms): 956 to 1,605 s each on 32 vCPUs (AMD EPYC, AMD EPYC 9755).", "RPBE phonons and phonon-limited resistivity, in the DFT code (8 atoms): 109 s on one H100.", "r²SCAN with spin–orbit coupling phonons and phonon-limited resistivity, in the DFT code, 2 runs (8 atoms): 5,280 to 9,359 s each on 32 vCPUs (AMD EPYC 9755, Intel Xeon).", "RPBE phonons and phonon-limited resistivity, in the DFT code (8 atoms): 1,128 s on 32 vCPUs (AMD EPYC 9755)."]}